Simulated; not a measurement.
{"material": "amorphous Zr₅₈Al₄₂ oxide", "family": "optical oxide films and glasses", "design": {"base": "Al", "second": "Zr", "second_percent": 58, "third": null, "third_percent": 0, "fourth": null, "fourth_percent": 0}, "nominal_atomic_percent": {"Al": 15.05, "O": 64.16, "Zr": 20.79}, "method": "One cell of this glass, which learned potentials quenched from the melt and DFT then relaxed. One cell's values scatter about the glass's. Springs kept the hot anions from pairing. So fast a quench leaves more disorder than a real glass has, and the composition may really crystallise or unmix. VASP then calculated the cells in r²SCAN+rVV10 at one k-point, without spin. A cell counts as relaxed if no force is over 0.15 eV/Å. A learned potential proposes how the ions follow a strain or a field, and directions in which it slides are pinned. That can leave one cell's modulus a fifth too high. The moduli are Voigt's averages, an upper bound. Neighbours are counted within 1.32 times the cation's usual distance to its three nearest anions, and their means are over the cations. The mean bond length averages each kind of bond's median. The formation energy is from the elements' crystals and molecules, whose runs had their own cutoff and k-meshes, with no correction. The electrons' responses are plain r²SCAN's. The spectrum is of independent electrons on a finer mesh, with the empty bands raised by HSE06's shift. Tauc's line is fitted where α is 30,000 to 200,000 per cm, and no gap is given where it ends well below the cells' lowest transitions. The index is at 633 nm, from ε∞ in a finite field, with that spectrum's dispersion.", "check_against_measurements": {"summary": "Against measurements on dense films and bulk glasses of oxides and oxynitrides, this method's mean error, and its root-mean-square error in a change, were: density 1% low and 5% (45 cases); Young's modulus 18% low and 21% (29 cases); index 1% high and 3% (34 cases); dielectric constant κ 3% low and 37% (76 cases); Tauc gap 13% low and 23% (31 cases, and 1 with no value). Over amorphous materials of all sorts, they were 1% high and 2% for 50 bond lengths, and 1% high and 13% for 53 coordination numbers. No formation energy or thermal conductivity was compared.", "properties": {"density": {"bar": "met", "least_change_taken_as_resolved": "12%"}, "Young's modulus": {"bar": "missed, with an error in a change of 21% (23% among films), against a bar of 11% and 64% for predicting no change", "least_change_taken_as_resolved": "26%"}, "refractive index": {"bar": "missed, with an error in a change of 4.1% among films, against a bar of 3.5% and 19% for predicting no change", "least_change_taken_as_resolved": "7%"}, "dielectric constant κ": {"bar": "missed, with an error in a change of 37% (45% among films), against a bar of 15% and 90% for predicting no change", "least_change_taken_as_resolved": "57%"}, "Tauc gap": {"bar": "missed, with an error in a change of 23%, against a bar of 9% and 39% for predicting no change", "least_change_taken_as_resolved": "26%"}, "mean bond length": {"bar": "missed, with an error in a change of 2.7% among films, against a bar of 2% and 22% for predicting no change", "least_change_taken_as_resolved": "4%"}, "mean coordination number": {"bar": "missed, with an error in a change of 13% (15% among films), against a bar of 10% and 69% for predicting no change", "least_change_taken_as_resolved": "17%"}}}, "known_limit": "In the comparison with measurements, five of nine films with much La or Zr had a calculated κ of 1.6 to 1.8 times the measured one, though two of LaLuO₃ had a third too little. So a rise in κ that comes from adding either may not be real.", "atoms_in_the_cell": {"Al": 16, "O": 66, "Zr": 21}, "density_g_per_cm3": 4.627, "youngs_modulus_gpa": 143.565, "mean_coordination": 5.73, "mean_bond_length_angstrom": 2.027, "formation_energy_ev_per_atom": -3.463, "static_dielectric_constant": 19.064, "refractive_index": 2.007, "tauc_gap_ev": 5.32, "bulk_modulus_gpa": 118.056, "shear_modulus_gpa": 55.331, "electronic_dielectric_constant": 3.912, "hse06_gap_between_levels_at_gamma_ev": 5.171, "failures": [], "structure_from_the_learned_potential": {"cubic_cell_side_angstrom": 10.712, "positions_angstrom": {"Al": [[1.124, 8.212, 8.17], [10.365, 3.263, 2.809], [2.489, 2.228, 2.124], [9.334, 7.072, 6.99], [5.223, 0.878, 0.859], [0.661, 1.636, 7.18], [7.234, 1.931, 10.124], [2.165, 7.532, 10.56], [3.008, 1.737, 9.623], [8.742, 5.61, 1.284], [5.097, 6.629, 0.887], [3.203, 4.511, 0.148], [5.926, 6.742, 7.171], [2.289, 0.782, 4.414], [2.308, 4.865, 3.123], [2.221, 5.935, 5.804]], "O": [[4.216, 10.508, 7.628], [7.313, 8.006, 3.221], [7.687, 7.056, 7.584], [1.726, 9.23, 6.705], [8.647, 8.796, 9.997], [6.275, 1.866, 5.379], [2.482, 8.702, 9.204], [4.137, 0.497, 10.196], [5.816, 6.217, 8.979], [9.918, 4.876, 2.402], [9.206, 7.839, 5.364], [3.214, 9.95, 4.264], [3.675, 1.835, 4.838], [10.134, 8.577, 7.584], [4.867, 6.152, 2.565], [4.926, 4.988, 0.214], [9.916, 2.063, 1.564], [2.066, 2.093, 0.423], [7.252, 4.849, 1.982], [6.833, 2.187, 2.934], [7.14, 0.605, 0.714], [6.885, 0.771, 8.815], [1.093, 0.867, 5.644], [7.622, 9.984, 6.943], [9.024, 9.911, 1.801], [1.633, 6.42, 2.752], [0.58, 5.761, 5.073], [8.6, 5.549, 10.236], [0.53, 8.594, 4.004], [8.972, 1.861, 9.508], [5.444, 5.03, 6.852], [2.701, 4.457, 6.946], [3.164, 4.852, 4.617], [3.279, 4.038, 1.84], [3.917, 7.726, 0.279], [2.186, 5.727, 10.191], [5.495, 10.064, 5.405], [0.449, 7.618, 9.826], [8.269, 5.44, 4.463], [3.427, 3.469, 9.466], [0.082, 3.771, 9.796], [4.302, 1.791, 2.225], [1.715, 0.829, 2.812], [6.199, 8.989, 10.068], [10.049, 0.458, 7.325], [9.157, 10.486, 4.587], [1.597, 1.443, 8.665], [0.143, 3.286, 7.337], [1.584, 8.601, 1.25], [8.153, 3.475, 6.745], [9.318, 2.545, 4.031], [5.74, 2.551, 0.277], [5.182, 10.108, 1.897], [6.766, 7.183, 0.894], [4.712, 8.005, 7.571], [4.919, 2.555, 7.552], [9.989, 5.653, 7.813], [6.159, 7.378, 5.468], [1.353, 3.37, 3.074], [5.757, 4.213, 4.234], [7.026, 10.418, 3.43], [3.01, 7.416, 5.041], [10.474, 10.54, 10.122], [1.656, 6.668, 7.416], [7.162, 3.546, 9.239], [9.504, 7.205, 1.696]], "Zr": [[7.027, 9.255, 1.415], [2.251, 8.327, 3.183], [10.152, 6.592, 3.771], [4.402, 9.249, 9.329], [1.247, 4.85, 8.334], [8.608, 0.889, 2.859], [6.473, 6.282, 3.803], [5.295, 0.754, 3.78], [7.704, 3.456, 4.874], [10.335, 8.777, 0.586], [10.585, 9.733, 5.816], [0.129, 1.794, 10.449], [3.684, 9.02, 6.132], [5.602, 3.762, 2.012], [9.081, 3.92, 8.484], [5.911, 0.736, 7.063], [5.358, 4.196, 8.828], [7.441, 9.149, 5.014], [7.503, 7.141, 9.662], [8.767, 10.46, 8.687], [4.325, 3.607, 5.783]]}}, "structure_relaxed_by_dft": {"cubic_cell_side_angstrom": 10.689, "positions_angstrom": {"Al": [[1.189, 8.178, 8.121], [10.169, 3.433, 2.73], [2.46, 2.196, 2.107], [9.538, 6.789, 6.669], [5.233, 0.822, 0.813], [0.69, 1.53, 7.154], [7.25, 1.917, 10.097], [2.228, 7.519, 10.473], [3.066, 1.768, 9.556], [8.427, 5.891, 1.399], [5.155, 6.718, 0.908], [3.24, 4.526, 0.225], [5.99, 6.668, 7.154], [2.266, 0.654, 4.343], [2.252, 4.781, 3.112], [2.086, 5.915, 5.879]], "O": [[4.255, 10.437, 7.561], [7.158, 7.952, 3.228], [7.819, 6.898, 7.405], [1.844, 9.143, 6.644], [8.724, 8.824, 10.008], [6.081, 1.946, 5.337], [2.493, 8.777, 9.176], [4.164, 0.497, 10.124], [5.971, 6.13, 8.936], [9.642, 5.071, 2.523], [9.17, 7.885, 5.174], [3.309, 9.86, 4.158], [3.576, 1.799, 4.737], [10.235, 8.33, 7.382], [4.504, 6.831, 2.593], [4.944, 5.04, 0.331], [9.782, 2.173, 1.527], [2.12, 2.129, 0.394], [6.999, 5.032, 2.171], [6.813, 2.206, 2.918], [7.13, 0.604, 0.686], [6.864, 0.79, 8.781], [1.114, 0.776, 5.606], [7.599, 9.961, 6.935], [9.092, 9.988, 1.785], [1.512, 6.324, 2.902], [0.28, 6.068, 5.435], [8.59, 5.594, 10.346], [0.748, 8.603, 3.934], [8.989, 1.786, 9.464], [5.39, 4.981, 6.8], [2.602, 4.312, 6.96], [2.903, 4.776, 4.68], [3.35, 4.018, 1.928], [4.014, 7.675, 0.049], [2.155, 5.704, 10.304], [5.511, 10.081, 5.375], [0.493, 7.652, 9.805], [7.828, 5.453, 4.76], [3.438, 3.537, 9.483], [0.085, 3.727, 9.81], [4.27, 1.704, 2.164], [1.652, 0.816, 2.763], [6.298, 8.914, 10.007], [10.114, 0.297, 7.339], [9.179, 10.488, 4.6], [1.662, 1.459, 8.614], [0.103, 3.159, 7.327], [1.736, 8.429, 1.294], [8.075, 3.281, 6.726], [9.225, 2.668, 4.009], [5.718, 2.535, 0.233], [5.235, 10.024, 1.836], [6.891, 7.127, 0.856], [4.742, 7.913, 7.637], [4.837, 2.522, 7.591], [10.031, 5.55, 7.897], [5.983, 7.494, 5.519], [1.21, 3.408, 2.857], [5.446, 4.226, 4.112], [7.049, 10.422, 3.41], [3.029, 7.297, 5.075], [10.576, 10.538, 10.132], [1.81, 6.586, 7.561], [7.2, 3.533, 9.254], [9.44, 7.4, 1.75]], "Zr": [[7.14, 9.223, 1.379], [2.64, 8.11, 3.127], [10.286, 6.845, 3.639], [4.46, 9.207, 9.301], [1.281, 4.768, 8.432], [8.646, 0.913, 2.911], [6.18, 6.308, 3.913], [5.247, 0.691, 3.743], [7.547, 3.477, 4.87], [10.462, 8.847, 0.588], [10.663, 9.591, 5.741], [0.157, 1.807, 10.486], [3.824, 8.912, 6.123], [5.586, 3.638, 2.011], [9.097, 3.806, 8.381], [5.898, 0.765, 7.032], [5.391, 4.176, 8.832], [7.468, 9.147, 4.983], [7.685, 7.117, 9.493], [8.735, 10.443, 8.657], [4.189, 3.537, 5.784]]}}, "run_times": ["melt and quench on the learned potential PET-MAD-S 1.6 (with VASP's single points, to correct its pressure), 6 runs (98 to 103 atoms): 2,852 to 3,023 s each on 4 vCPUs (Intel Xeon).", "r²SCAN+rVV10 relaxation in VASP, 6 runs (98 to 103 atoms): 255 to 843 s each on 16 vCPUs (AMD EPYC, Intel Xeon).", "r²SCAN response to a field in VASP, 4 runs (98 to 103 atoms): 920 to 1,987 s each on 16 vCPUs (AMD EPYC, Intel Xeon).", "r²SCAN+rVV10 force constants in VASP, 4 runs (98 to 103 atoms): 438 to 1,345 s each on 16 vCPUs (AMD EPYC, Intel Xeon).", "r²SCAN+rVV10 elastic constants in VASP, 6 runs (98 to 103 atoms): 658 to 1,207 s each on 16 vCPUs (AMD EPYC, Intel Xeon).", "HSE06 levels in VASP, 4 runs (98 to 103 atoms): 160 to 249 s each on 16 vCPUs (AMD EPYC, Intel Xeon).", "r²SCAN optical spectrum in VASP, 4 runs (98 to 103 atoms): 467 to 632 s each on 16 vCPUs (AMD EPYC, Intel Xeon)."]}